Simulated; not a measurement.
{"formula": "Sc4IrGa3", "space_group": "Pmm2", "property": "orbital make-up of the electronic states", "method": {"name": "r²SCAN, with Löwdin's projections of the states", "program": "our DFT code", "known_error": "In our tests on 61 crystals, our DFT code and VASP agreed within 0.05 eV on a centre and 1 point on a share nine times in ten, but another choice of orbitals often changes a share by 10 to 60% of itself, and typically moves a centre by 0.1 eV, or by 0.3 for an early metal's d and 0.7 for a metal's p."}, "notes": ["Our DFT code projects the states on free atoms' orbitals, made orthogonal by Löwdin's method, and our own script averages over energy, so counts and shares are approximate.", "A shell's centre is the mean energy of the middle 80% of its filled states, over all its element's atoms, and its marks are the means around their 10% and 90% points. Its count includes its share of the bonds, so a formally empty shell has one too.", "Energies are from the Fermi level, and states are counted down to −12 eV, or −17 for Sc 3d, Ga 4s and Ga 4p. A shell may have gaps between its marks, so its centre is a mean and needn't be a level. Weight in a distant band can pull a mark far out, and the centre too.", "Densities of states are of both spins, and are converged to about 5%, except beside narrow peaks and in dips. Those at the Fermi level are averaged over about 0.1 eV, so beside a steep edge they take in its tail.", "The rest of the states lies in shells that aren't named, such as most elements' outer s, or in no orbital, as between the atoms. Most metals' empty p shells aren't projected on, so their neighbours' counts and shares take in part of that weight.", "The d shell of Sc is wide enough to take in part of the neighbours' states, so its weight in the filled states and at the Fermi level can be too high.", "These states are calculated without spin–orbit coupling, which would split Ir 5d."], "caution": "The crystal's structure or ground state is in some doubt; see the notes after the results.", "structure": {"cell": {"a": 3.465, "b": 4.217, "c": 10.429}, "sites": [["Sc", "1a", 0, 0, 0], ["Sc", "1b", 0, 0.5, 0.3177], ["Sc", "1c", 0.5, 0, 0.5317], ["Sc", "1d", 0.5, 0.5, 0.8057], ["Ir", "1a", 0, 0, 0.7431], ["Ga", "1b", 0, 0.5, 0.5843], ["Ga", "1c", 0.5, 0, 0.2406], ["Ga", "1d", 0.5, 0.5, 0.0892]], "relaxed_in": "r²SCAN", "starting_structure": "a calculated one from the Alexandria database"}, "values": {"filled_shells": {"Sc 3d": {"electrons_per_atom": 1.8, "centre_eV": -1.76, "lower_mark_eV": -4.9, "upper_mark_eV": -0.2}, "Ir 5d": {"electrons_per_atom": 8.1, "centre_eV": -2.75, "lower_mark_eV": -3.8, "upper_mark_eV": -1.5}, "Ga 4s": {"electrons_per_atom": 1.2, "centre_eV": -6.6, "lower_mark_eV": -8.6, "upper_mark_eV": -2.9}, "Ga 4p": {"electrons_per_atom": 2.5, "centre_eV": -2.48, "lower_mark_eV": -6.0, "upper_mark_eV": -0.5}}, "states_at_the_fermi_level_per_eV_per_atom": 0.63, "mean_states_per_eV_per_atom_in_ranges_from_the_fermi_level": {"−1.5 to 0 eV": 0.62, "−0.3 to 0 eV": 0.64, "0 to 0.3 eV": 0.66, "0 to 1.5 eV": 0.71}, "shares_at_the_fermi_level_percent": {"Sc 3d": 61, "Ga 4p": 20, "Ir 5d": 9, "Ga 4s": 1, "the rest": 9}, "states_at_the_fermi_level_per_eV_per_atom_of_its_element": {"Sc 3d": 0.77, "Ir 5d": 0.44, "Ga 4s": 0.02, "Ga 4p": 0.34}}, "ground_state": {"method": "r²SCAN", "program": "our DFT code", "energy_above_hull_meV_per_atom": 38, "magnetic_order": "none"}, "notes_on_the_results": {"notes": ["Within 1.5 eV of the Fermi level the density of states, per eV and atom and averaged over about 0.1 eV, is highest (0.92) at +1.30 eV. Within 1.5 eV of the Fermi level it is lowest (0.41) at −1.20 eV.", "The remaining notes are on the crystal's structure and ground state.", "Another structure of this formula, one from Alexandria in space group P4/mmm, lies 8 meV per atom below the crystal."]}, "run_times": {"this_property": ["Our DFT code, r²SCAN single point with density of states (8 atoms, 360 k-points, 2,128-point k-mesh for the density of states): 35 s on 16 vCPUs (AMD EPYC)."]}}